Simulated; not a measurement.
{"formula": "BaCu3Ti4O12", "space_group": "Im-3", "property": "band gap", "method": {"name": "HSE06, without phonons or spin–orbit coupling", "program": "dft", "known_error": "In our tests on nine magnetic oxides of copper, HSE06's gap was always wider than the measured one, by 1.4 eV on average."}, "notes": ["Whether the gap is direct is judged in the zone of the magnetic cell, which is twice as large as the crystal's primitive cell and folds its bands.", "Excitations within a partly filled d shell can absorb light far below this gap.", "The remaining notes are on the crystal's structure and ground state.", "r²SCAN can choose the wrong magnetic order, or give one to a crystal that really has none."], "values": {"band_gap_eV": 3.24, "gap_type": "indirect", "least_direct_gap_eV": 3.28, "sizes_of_the_largest_moments_within_atomic_spheres_μB": {"Cu": 0.74}}, "structure": {"cell": {"a": 7.484}, "sites": [["Ba", "2a", 0, 0, 0], ["Cu", "6b", 0, 0.5, 0.5], ["Ti", "8c", 0.25, 0.25, 0.25], ["O", "24g", 0, 0.1832, 0.3089]], "relaxed_in": "r²SCAN", "starting_structure": "a calculated one from the Open Quantum Materials Database"}, "ground_state": {"method": "r²SCAN", "program": "dft", "energy_above_hull_meV_per_atom": 87, "band_gap_eV": 1.26, "magnetic_order": "antiferromagnetic"}, "run_times": {"this_property": ["HSE06 single point with band energies (40 atoms, 3×3×3 k-mesh, bands at 3 k-points, spin-polarised): 60 s on 32 vCPUs (AMD EPYC)."]}}